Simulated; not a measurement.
{"formula": "YGaSe2", "space_group": "R-3m", "property": "orbital make-up of the electronic states", "method": {"name": "r²SCAN+rVV10, with Löwdin's projections of the states", "program": "our DFT code", "known_error": "In our tests on 61 crystals, our DFT code and VASP agreed within 0.05 eV on a centre and 1 point on a share nine times in ten, but another choice of orbitals often changes a share by 10 to 60% of itself, and typically moves a centre by 0.1 eV, or by 0.3 for an early metal's d and 0.7 for a metal's p."}, "notes": ["Our DFT code projects the states on free atoms' orbitals, made orthogonal by Löwdin's method, and our own script averages over energy, so counts and shares are approximate.", "A shell's centre is the mean energy of the middle 80% of its filled states, over all its element's atoms, and its marks are the means around their 10% and 90% points. Its count includes its share of the bonds, so a formally empty shell has one too.", "Energies are from the valence-band top, and states are counted down to −17 eV. A shell may have gaps between its marks, so its centre is a mean and needn't be a level. Weight in a distant band can pull a mark far out, and the centre too.", "The shares of the highest filled and the lowest empty state are means over any states that are degenerate with them. Those within 0.3 eV can differ, since a flatter band nearby can outweigh that state.", "The rest of the states lies in shells that aren't named, such as most elements' outer s, or in no orbital, as between the atoms. Most metals' empty p shells aren't projected on, so their neighbours' counts and shares take in part of that weight.", "The d shell of Y is wide enough to take in part of the neighbours' states, so its weight in the filled states can be too high.", "These states are calculated without spin–orbit coupling, which would split Se 4p."], "caution": "The crystal's structure or ground state is in some doubt; see the notes after the results.", "structure": {"cell": {"a": 4.09, "c": 21.554}, "sites": [["Y", "3a", 0, 0, 0], ["Ga", "3b", 0, 0, 0.5], ["Se", "6c", 0, 0, 0.2579]], "relaxed_in": "r²SCAN+rVV10", "starting_structure": "a calculated one from the Alexandria database"}, "values": {"filled_shells": {"Y 4d": {"electrons_per_atom": 1.8, "centre_eV": null, "lower_mark_eV": null, "upper_mark_eV": -1.8}, "Ga 4s": {"electrons_per_atom": 1.9, "centre_eV": -4.46, "lower_mark_eV": -6.5, "upper_mark_eV": -1.5}, "Ga 4p": {"electrons_per_atom": 1.0, "centre_eV": null, "lower_mark_eV": null, "upper_mark_eV": -3.0}, "Se 4p": {"electrons_per_atom": 4.6, "centre_eV": -3.52, "lower_mark_eV": -5.5, "upper_mark_eV": -2.1}}, "shares_within_0.3_eV_of_the_valence_band_top_percent": {"Se 4p": 60, "Ga 4s": 33, "Y 4d": 3, "Ga 4p": 1, "the rest": 3}, "shares_within_0.3_eV_of_the_conduction_band_bottom_percent": {"Y 4d": 79, "Se 4p": 11, "Ga 4p": 1, "Ga 4s": 1, "the rest": 10}, "shares_of_the_highest_filled_state_percent": {"Se 4p": 63, "Ga 4s": 34, "the rest": 3}, "shares_of_the_lowest_empty_state_percent": {"Y 4d": 79, "Se 4p": 10, "Ga 4s": 1, "the rest": 11}}, "ground_state": {"method": "r²SCAN+rVV10", "program": "our DFT code", "energy_above_hull_meV_per_atom": 130, "magnetic_order": "none"}, "notes_on_the_results": {"notes": ["Part of Y 4d lies far down, among the s bands, which pull its lower mark down to −12.1 eV, and can pull its centre too, which comes out at −4.30 eV, so neither is given as a value.", "Part of Ga 4p lies far down, among the s bands, which pull its lower mark down to −13.6 eV, and can pull its centre too, which comes out at −5.57 eV, so neither is given as a value.", "The remaining notes are on the crystal's structure and ground state.", "At its size, the gap in r²SCAN+rVV10 is typically 20 to 40% too narrow, by our tests, and can be under half the real one."]}, "run_times": {"this_property": ["Our DFT code, r²SCAN+rVV10 single point with density of states (4 atoms, 9×9×9 k-mesh, 16×16×16 k-mesh for the density of states): 11 s on 16 vCPUs (AMD EPYC)."]}}